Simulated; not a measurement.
{"material": "amorphous Hf₀.₉Ti₀.₁O₂ on SiGe", "family": "amorphous insulators on silicon, germanium and other cubic channels", "design": {"channel": "SiGe", "host": "Hf", "guest": "Ti", "share": 0.1, "nitrogen": 0}, "what": "one periodic stack of amorphous Hf₀.₉Ti₀.₁O₂ and SiGe(001), with two interfaces", "formula": "Hf35Ti4Ge44O94Si44", "method": "A stack is periodic, with two abrupt interfaces on SiGe(001), and has no native oxide, interlayer, hydrogen or fixed charge. The insulator has just enough extra anions to take the electrons of the faces' cut bonds. The channel is an unstrained, ordered cell of eight atoms, and not a random alloy. The insulator was melted and quenched between the faces by the learned potential PET-MAD, with every mass set to 25 u, under restraints that keep the channel whole, its back bonds free of anions, the anions apart and the film unpolarised. Then r²SCAN relaxed it for up to about eight steps at one k-point, with the channel's inner planes held, and lined up the two sides by the potentials at their atoms. The insulator's edges are medians over 6 cells of the glass alone, which PET-MAD quenched and r²SCAN relaxed. They are from PBE0 with 1/ε∞ of exact exchange, in one snapshot of PET-MAD's zero-point and 300 K vibrations. The channel's edges are HSE06's at r²SCAN's lattice, with the valence edge raised as spin–orbit coupling raises r²SCAN's. The code is our DFT code, but for the channel's lattice and spin–orbit shift and the glass's ε∞, which are VASP's.", "check_against_measurements": {"summary": "This method failed its check, against internal photoemission from one group on 12 channels and photoemission from seven groups on silicon. Between channels, a change in the insulator's conduction edge over the channel's valence edge was 0.68 eV off (root mean square), where 0.5 was allowed and predicting no change gives 0.70. A change of insulator was 0.69 eV off for electrons, against 0.64, and 0.87 for holes, against 0.92. Without silica, both were about twice as far off as predicting no change. Against internal photoemission, the conduction edges of insulators other than silica lay 0.5 eV too low on silicon, on average, and 0.5 eV too high on germanium. Barriers for holes were 0.7 eV too high on average, and Al₂O₃'s and HfO₂'s on silicon 0.9 to 2.3 eV too high. Nine of the alloy channels weren't compared, SiGe among them. The channel's gap, which the barrier for electrons subtracts, is unchecked, as are the density, the permittivity and the bonds.", "properties": {}}, "caveats": ["The potential feels no long-range field, and it sets where the ions near the interface end up, and so the interface's dipole. Melting eight pairs again in r²SCAN moved their mean barriers by up to 0.7 eV, and the standard errors leave that out.", "A stack has a gap if r²SCAN gives it over 0.3 eV at its one k-point. The others are averaged in, and the mean is unsound if they are the majority.", "By our own rule, a cell is partly crystallised if its cations' strongest Bragg peak is over half a perfect crystal's. Glassy ones have 0.15 to 0.4 of it, and some lie between.", "The hybrid's gaps of these glasses can miss those of real films by about 2 eV either way. Silica's is 9.9 eV against a measured 8.9 (Afanas'ev and Stesmans, 2000)."], "this_stack": {"electron_barrier_ev": 2.045, "hole_barrier_ev": 2.897, "r2scan_gap_at_one_k_point_ev": 0.989}, "mean_of_all_stacks": {"electron_barrier_ev": 1.867, "hole_barrier_ev": 3.077, "percent_with_a_gap": 100.0}, "partly_crystallised": false, "strongest_bragg_peak_of_the_cations": 0.475, "mean_atom_of_the_channel_faces": {"bonds_to_insulator_anions": 2.0, "bonds_to_insulator_cations": 0.0, "bonds_along_the_face": 0.0, "share_with_under_four_bonds": 0.0}, "largest_force_left_ev_angstrom": 0.106, "quench_ps": 13.8, "structure_from_learned_potential": {"lattice_angstrom": [[11.106, 0.0, 0.0], [0.0, 11.106, 0.0], [0.0, 0.0, 29.977]], "sites_fractional": [["Si", 0.0368, 0.0079, 0.4674], ["Ge", 0.2141, 0.2439, 0.4706], ["Si", 0.0299, 0.5207, 0.4674], ["Ge", 0.2435, 0.7364, 0.4718], ["Si", 0.5211, 0.0386, 0.4738], ["Ge", 0.7434, 0.2418, 0.459], ["Si", 0.5217, 0.5003, 0.4605], ["Ge", 0.723, 0.7285, 0.4581], ["Si", 0.1147, 0.3773, 0.4174], ["Ge", 0.3756, 0.134, 0.425], ["Si", 0.1361, 0.8752, 0.4192], ["Ge", 0.3822, 0.624, 0.4204], ["Si", 0.6295, 0.3769, 0.4125], ["Ge", 0.8901, 0.115, 0.4204], ["Si", 0.6052, 0.8832, 0.4208], ["Ge", 0.8865, 0.6217, 0.4192], ["Si", 0.0005, 0.2474, 0.3713], ["Ge", 0.2548, 0.0056, 0.3732], ["Si", 0.007, 0.7539, 0.3725], ["Ge", 0.2489, 0.5004, 0.3727], ["Si", 0.4998, 0.2493, 0.3719], ["Ge", 0.7471, 0.9986, 0.3737], ["Si", 0.4997, 0.7506, 0.372], ["Ge", 0.7539, 0.5052, 0.3698], ["Si", 0.1223, 0.125, 0.3242], ["Ge", 0.3778, 0.375, 0.3242], ["Si", 0.1223, 0.625, 0.3242], ["Ge", 0.3778, 0.875, 0.3242], ["Si", 0.6223, 0.125, 0.3242], ["Ge", 0.8778, 0.375, 0.3242], ["Si", 0.6223, 0.625, 0.3242], ["Ge", 0.8778, 0.875, 0.3242], ["Si", 0.0027, 0.0, 0.2779], ["Ge", 0.2472, 0.25, 0.2779], ["Si", 0.0027, 0.5, 0.2779], ["Ge", 0.2472, 0.75, 0.2779], ["Si", 0.5027, 0.0, 0.2779], ["Ge", 0.7472, 0.25, 0.2779], ["Si", 0.5027, 0.5, 0.2779], ["Ge", 0.7472, 0.75, 0.2779], ["Si", 0.1223, 0.375, 0.2316], ["Ge", 0.3778, 0.125, 0.2316], ["Si", 0.1223, 0.875, 0.2316], ["Ge", 0.3778, 0.625, 0.2316], ["Si", 0.6223, 0.375, 0.2316], ["Ge", 0.8778, 0.125, 0.2316], ["Si", 0.6223, 0.875, 0.2316], ["Ge", 0.8778, 0.625, 0.2316], ["Si", 0.0027, 0.25, 0.1852], ["Ge", 0.2472, 0.0, 0.1852], ["Si", 0.0027, 0.75, 0.1852], ["Ge", 0.2472, 0.5, 0.1852], ["Si", 0.5027, 0.25, 0.1852], ["Ge", 0.7472, 0.0, 0.1852], ["Si", 0.5027, 0.75, 0.1852], ["Ge", 0.7472, 0.5, 0.1852], ["Si", 0.1223, 0.125, 0.1389], ["Ge", 0.3778, 0.375, 0.1389], ["Si", 0.1223, 0.625, 0.1389], ["Ge", 0.3778, 0.875, 0.1389], ["Si", 0.6223, 0.125, 0.1389], ["Ge", 0.8778, 0.375, 0.1389], ["Si", 0.6223, 0.625, 0.1389], ["Ge", 0.8778, 0.875, 0.1389], ["Si", 0.0066, 0.0004, 0.0922], ["Ge", 0.2496, 0.2467, 0.091], ["Si", 0.002, 0.5068, 0.0929], ["Ge", 0.2474, 0.745, 0.0931], ["Si", 0.5004, 0.0065, 0.0921], ["Ge", 0.7493, 0.2462, 0.0914], ["Si", 0.5027, 0.5032, 0.0921], ["Ge", 0.7425, 0.7514, 0.0924], ["Si", 0.1348, 0.3914, 0.0489], ["Ge", 0.3833, 0.1271, 0.0414], ["Si", 0.1238, 0.8683, 0.0477], ["Ge", 0.3833, 0.6338, 0.0454], ["Si", 0.6185, 0.3726, 0.0472], ["Ge", 0.8891, 0.1281, 0.0446], ["Si", 0.6175, 0.881, 0.047], ["Ge", 0.8785, 0.634, 0.0466], ["Si", 0.9952, 0.2895, 0.0074], ["Ge", 0.2635, 0.9741, 0.9996], ["Si", 0.9841, 0.7713, 0.0001], ["Ge", 0.2804, 0.4899, 0.9963], ["Si", 0.491, 0.2726, 0.9963], ["Ge", 0.7705, 0.9787, 0.0016], ["Si", 0.4853, 0.774, 0.999], ["Ge", 0.7584, 0.4909, 0.0034], ["O", 0.3134, 0.8138, 0.7424], ["O", 0.4727, 0.6813, 0.6414], ["O", 0.663, 0.9647, 0.7718], ["O", 0.6315, 0.1307, 0.4707], ["Hf", 0.5637, 0.4339, 0.7194], ["O", 0.7746, 0.2949, 0.5129], ["Hf", 0.2036, 0.9369, 0.6563], ["O", 0.7003, 0.5752, 0.8463], ["O", 0.9487, 0.4768, 0.7066], ["O", 0.5753, 0.693, 0.9694], ["Hf", 0.8339, 0.9119, 0.7654], ["O", 0.7547, 0.3477, 0.698], ["O", 0.0589, 0.0023, 0.6255], ["O", 0.6197, 0.6024, 0.4842], ["O", 0.2015, 0.5363, 0.8554], ["O", 0.1605, 0.0666, 0.8726], ["O", 0.348, 0.9276, 0.6071], ["O", 0.8834, 0.869, 0.9833], ["O", 0.2589, 0.7589, 0.648], ["Hf", 0.8084, 0.4908, 0.6479], ["O", 0.9277, 0.5065, 0.8015], ["O", 0.6649, 0.1226, 0.7134], ["O", 0.5263, 0.3243, 0.668], ["O", 0.705, 0.6167, 0.6045], ["O", 0.9133, 0.7358, 0.765], ["Hf", 0.6229, 0.4141, 0.8331], ["O", 0.4647, 0.6957, 0.886], ["O", 0.6849, 0.4663, 0.7714], ["Hf", 0.3208, 0.1458, 0.8579], ["O", 0.7791, 0.7274, 0.9007], ["Hf", 0.3563, 0.7392, 0.5886], ["O", 0.2355, 0.1299, 0.644], ["Hf", 0.5933, 0.1326, 0.7822], ["O", 0.8028, 0.8376, 0.8274], ["O", 0.5359, 0.4616, 0.8939], ["Hf", 0.4027, 0.8627, 0.8869], ["O", 0.9518, 0.5109, 0.61], ["O", 0.2236, 0.3248, 0.5224], ["O", 0.4374, 0.4248, 0.8197], ["O", 0.9197, 0.0506, 0.8025], ["O", 0.4151, 0.5292, 0.7276], ["Hf", 0.8999, 0.9403, 0.6561], ["O", 0.992, 0.9142, 0.5061], ["O", 0.5255, 0.81, 0.567], ["O", 0.7536, 0.3405, 0.6127], ["O", 0.2973, 0.3148, 0.7039], ["O", 0.0558, 0.2792, 0.958], ["Hf", 0.0665, 0.4285, 0.5727], ["O", 0.7325, 0.2518, 0.7949], ["Hf", 0.3552, 0.4244, 0.5533], ["Hf", 0.6583, 0.7267, 0.6622], ["Hf", 0.0604, 0.1051, 0.7569], ["O", 0.4552, 0.5835, 0.5609], ["O", 0.283, 0.7654, 0.5274], ["Hf", 0.1353, 0.4142, 0.6987], ["O", 0.3818, 0.3036, 0.6004], ["O", 0.987, 0.4624, 0.5133], ["Hf", 0.8471, 0.3841, 0.7553], ["O", 0.6548, 0.5566, 0.6855], ["Hf", 0.1222, 0.643, 0.9023], ["O", 0.5847, 0.9076, 0.8902], ["O", 0.7234, 0.0722, 0.8595], ["Hf", 0.0772, 0.4133, 0.829], ["O", 0.1518, 0.0378, 0.9649], ["Hf", 0.8866, 0.3727, 0.9189], ["Hf", 0.6202, 0.624, 0.9079], ["O", 0.8717, 0.1835, 0.9179], ["O", 0.5662, 0.2093, 0.9572], ["O", 0.8625, 0.1204, 0.6409], ["Hf", 0.863, 0.6647, 0.8336], ["O", 0.511, 0.1685, 0.8433], ["Ti", 0.0985, 0.9029, 0.8559], ["O", 0.0419, 0.8295, 0.679], ["Hf", 0.5787, 0.961, 0.7048], ["Hf", 0.0469, 0.1222, 0.9203], ["Hf", 0.3262, 0.3259, 0.7741], ["Ti", 0.3696, 0.2295, 0.6534], ["Hf", 0.3516, 0.4344, 0.8816], ["O", 0.7605, 0.8753, 0.6999], ["O", 0.1602, 0.5933, 0.7019], ["O", 0.7151, 0.0052, 0.9473], ["O", 0.1194, 0.1171, 0.487], ["O", 0.611, 0.9035, 0.6392], ["O", 0.0125, 0.2803, 0.8708], ["O", 0.242, 0.3177, 0.8383], ["O", 0.1274, 0.6246, 0.4781], ["O", 0.4577, 0.4156, 0.4969], ["O", 0.1284, 0.9399, 0.7985], ["O", 0.2661, 0.1513, 0.7864], ["Hf", 0.8566, 0.1883, 0.8421], ["O", 0.1636, 0.4128, 0.7671], ["O", 0.6441, 0.1349, 0.5944], ["O", 0.252, 0.53, 0.9389], ["O", 0.858, 0.8568, 0.599], ["O", 0.7468, 0.4996, 0.9441], ["O", 0.4512, 0.0276, 0.7485], ["O", 0.2217, 0.5269, 0.5752], ["O", 0.3501, 0.272, 0.9053], ["O", 0.5057, 0.2825, 0.7585], ["O", 0.7502, 0.7713, 0.5166], ["O", 0.1302, 0.3544, 0.6349], ["Ti", 0.3034, 0.9588, 0.768], ["O", 0.985, 0.2536, 0.5789], ["Hf", 0.578, 0.0922, 0.905], ["O", 0.7646, 0.3436, 0.8706], ["Hf", 0.6134, 0.6632, 0.5523], ["O", 0.9624, 0.9656, 0.8921], ["O", 0.9434, 0.0102, 0.7216], ["O", 0.9836, 0.5129, 0.89], ["O", 0.8456, 0.6717, 0.6708], ["O", 0.5372, 0.7796, 0.7127], ["Hf", 0.5149, 0.9936, 0.5917], ["Hf", 0.7793, 0.9042, 0.8907], ["Hf", 0.0518, 0.1854, 0.6379], ["O", 0.3571, 0.9507, 0.8302], ["O", 0.3819, 0.8586, 0.972], ["O", 0.2145, 0.8115, 0.8896], ["O", 0.4862, 0.0174, 0.5248], ["O", 0.4036, 0.0412, 0.9094], ["O", 0.9698, 0.2726, 0.7878], ["O", 0.0183, 0.7416, 0.8574], ["Hf", 0.3715, 0.6873, 0.6983], ["O", 0.0495, 0.2323, 0.7049], ["O", 0.0526, 0.7002, 0.961], ["Ti", 0.8566, 0.8934, 0.5409], ["O", 0.3968, 0.3808, 0.9859], ["Hf", 0.6651, 0.215, 0.6557], ["O", 0.8795, 0.3756, 0.9916], ["Hf", 0.9935, 0.6759, 0.7076], ["Hf", 0.806, 0.2074, 0.5679], ["O", 0.8066, 0.041, 0.5389], ["O", 0.1951, 0.0111, 0.7194], ["O", 0.4825, 0.0961, 0.6549]]}, "structure_after_r2scan": {"lattice_angstrom": [[11.106, 0.0, 0.0], [0.0, 11.106, 0.0], [0.0, 0.0, 29.977]], "sites_fractional": [["Si", 0.0335, 0.0055, 0.4642], ["Ge", 0.2118, 0.2396, 0.4668], ["Si", 0.0269, 0.5162, 0.4646], ["Ge", 0.2386, 0.7333, 0.4676], ["Si", 0.519, 0.0342, 0.4709], ["Ge", 0.7403, 0.2387, 0.458], ["Si", 0.5186, 0.4976, 0.4578], ["Ge", 0.7193, 0.7256, 0.456], ["Si", 0.1128, 0.3735, 0.4157], ["Ge", 0.3738, 0.1321, 0.424], ["Si", 0.1334, 0.8726, 0.4172], ["Ge", 0.3797, 0.6223, 0.4188], ["Si", 0.6291, 0.3736, 0.4116], ["Ge", 0.8866, 0.1151, 0.4195], ["Si", 0.6037, 0.8792, 0.4198], ["Ge", 0.8828, 0.6213, 0.4188], ["Si", 0.9982, 0.2456, 0.3701], ["Ge", 0.2532, 0.004, 0.3721], ["Si", 0.0042, 0.7519, 0.3715], ["Ge", 0.2469, 0.498, 0.3716], ["Si", 0.4981, 0.2476, 0.3711], ["Ge", 0.7454, 0.9966, 0.373], ["Si", 0.4979, 0.7489, 0.3708], ["Ge", 0.7525, 0.5032, 0.3691], ["Si", 0.1223, 0.125, 0.3242], ["Ge", 0.3778, 0.375, 0.3242], ["Si", 0.1223, 0.625, 0.3242], ["Ge", 0.3778, 0.875, 0.3242], ["Si", 0.6223, 0.125, 0.3242], ["Ge", 0.8778, 0.375, 0.3242], ["Si", 0.6223, 0.625, 0.3242], ["Ge", 0.8778, 0.875, 0.3242], ["Si", 0.0027, 0.0, 0.2779], ["Ge", 0.2472, 0.25, 0.2779], ["Si", 0.0027, 0.5, 0.2779], ["Ge", 0.2472, 0.75, 0.2779], ["Si", 0.5027, 0.0, 0.2779], ["Ge", 0.7472, 0.25, 0.2779], ["Si", 0.5027, 0.5, 0.2779], ["Ge", 0.7472, 0.75, 0.2779], ["Si", 0.1223, 0.375, 0.2316], ["Ge", 0.3778, 0.125, 0.2316], ["Si", 0.1223, 0.875, 0.2316], ["Ge", 0.3778, 0.625, 0.2316], ["Si", 0.6223, 0.375, 0.2316], ["Ge", 0.8778, 0.125, 0.2316], ["Si", 0.6223, 0.875, 0.2316], ["Ge", 0.8778, 0.625, 0.2316], ["Si", 0.0027, 0.25, 0.1852], ["Ge", 0.2472, 0.0, 0.1852], ["Si", 0.0027, 0.75, 0.1852], ["Ge", 0.2472, 0.5, 0.1852], ["Si", 0.5027, 0.25, 0.1852], ["Ge", 0.7472, 0.0, 0.1852], ["Si", 0.5027, 0.75, 0.1852], ["Ge", 0.7472, 0.5, 0.1852], ["Si", 0.1223, 0.125, 0.1389], ["Ge", 0.3778, 0.375, 0.1389], ["Si", 0.1223, 0.625, 0.1389], ["Ge", 0.3778, 0.875, 0.1389], ["Si", 0.6223, 0.125, 0.1389], ["Ge", 0.8778, 0.375, 0.1389], ["Si", 0.6223, 0.625, 0.1389], ["Ge", 0.8778, 0.875, 0.1389], ["Si", 0.0055, 0.0001, 0.0917], ["Ge", 0.2497, 0.2464, 0.0911], ["Si", 0.0016, 0.5065, 0.0924], ["Ge", 0.2465, 0.7447, 0.0929], ["Si", 0.5005, 0.0059, 0.0917], ["Ge", 0.7491, 0.2465, 0.0911], ["Si", 0.5024, 0.5015, 0.0916], ["Ge", 0.7428, 0.7505, 0.0923], ["Si", 0.1321, 0.3875, 0.0479], ["Ge", 0.3793, 0.1247, 0.0406], ["Si", 0.1205, 0.8657, 0.0469], ["Ge", 0.3802, 0.6303, 0.0444], ["Si", 0.6163, 0.369, 0.0458], ["Ge", 0.8862, 0.1255, 0.0429], ["Si", 0.6163, 0.8778, 0.0463], ["Ge", 0.8759, 0.6316, 0.0449], ["Si", 0.9932, 0.2856, 0.0059], ["Ge", 0.2592, 0.9707, 0.9993], ["Si", 0.9811, 0.7701, 0.9984], ["Ge", 0.2773, 0.4853, 0.9951], ["Si", 0.4862, 0.2689, 0.9951], ["Ge", 0.7676, 0.9749, 0.0002], ["Si", 0.4807, 0.7734, 0.9985], ["Ge", 0.7566, 0.4857, 0.0025], ["O", 0.2997, 0.8451, 0.7181], ["O", 0.4647, 0.6756, 0.6376], ["O", 0.6493, 0.9584, 0.7697], ["O", 0.6306, 0.1243, 0.4672], ["Hf", 0.5549, 0.4323, 0.7172], ["O", 0.7702, 0.2876, 0.5125], ["Hf", 0.2047, 0.9231, 0.6593], ["O", 0.6921, 0.5724, 0.8438], ["O", 0.9387, 0.472, 0.7043], ["O", 0.5647, 0.6949, 0.9656], ["Hf", 0.8193, 0.9052, 0.764], ["O", 0.7463, 0.342, 0.6962], ["O", 0.0578, 0.9925, 0.6274], ["O", 0.616, 0.6005, 0.4811], ["O", 0.196, 0.5336, 0.8529], ["O", 0.1559, 0.0622, 0.8701], ["O", 0.3447, 0.9201, 0.6073], ["O", 0.8816, 0.8679, 0.9798], ["O", 0.2438, 0.7435, 0.6402], ["Hf", 0.8014, 0.4843, 0.6454], ["O", 0.9208, 0.502, 0.7991], ["O", 0.6581, 0.1156, 0.711], ["O", 0.5179, 0.322, 0.666], ["O", 0.6984, 0.6129, 0.6019], ["O", 0.9006, 0.7296, 0.7633], ["Hf", 0.6177, 0.411, 0.8319], ["O", 0.4565, 0.684, 0.8817], ["O", 0.6769, 0.4616, 0.7692], ["Hf", 0.3155, 0.1462, 0.8573], ["O", 0.7747, 0.7204, 0.8988], ["Hf", 0.3479, 0.7348, 0.584], ["O", 0.233, 0.1217, 0.6426], ["Hf", 0.5845, 0.1292, 0.7796], ["O", 0.7918, 0.8322, 0.826], ["O", 0.5315, 0.456, 0.8923], ["Hf", 0.3981, 0.852, 0.8799], ["O", 0.9452, 0.5019, 0.6074], ["O", 0.2234, 0.3186, 0.5187], ["O", 0.4314, 0.4224, 0.8176], ["O", 0.9032, 0.0448, 0.8004], ["O", 0.4075, 0.5291, 0.724], ["Hf", 0.8966, 0.9335, 0.6541], ["O", 0.987, 0.9126, 0.503], ["O", 0.5208, 0.8075, 0.5631], ["O", 0.7471, 0.3337, 0.6108], ["O", 0.2887, 0.3105, 0.7024], ["O", 0.0513, 0.272, 0.9561], ["Hf", 0.0614, 0.4205, 0.5706], ["O", 0.7224, 0.2472, 0.7937], ["Hf", 0.3514, 0.4189, 0.5504], ["Hf", 0.6543, 0.7214, 0.6602], ["Hf", 0.0369, 0.1036, 0.754], ["O", 0.4488, 0.5814, 0.5565], ["O", 0.2758, 0.7651, 0.5233], ["Hf", 0.1255, 0.4074, 0.6967], ["O", 0.3761, 0.2978, 0.5978], ["O", 0.9853, 0.4584, 0.5109], ["Hf", 0.8376, 0.3795, 0.7536], ["O", 0.6488, 0.5508, 0.6824], ["Hf", 0.1169, 0.6398, 0.9004], ["O", 0.5792, 0.8978, 0.8874], ["O", 0.716, 0.0666, 0.8592], ["Hf", 0.0708, 0.4093, 0.8277], ["O", 0.1514, 0.0311, 0.9616], ["Hf", 0.8829, 0.3678, 0.9174], ["Hf", 0.6144, 0.6194, 0.9064], ["O", 0.8656, 0.1795, 0.916], ["O", 0.5547, 0.2022, 0.9547], ["O", 0.8601, 0.1115, 0.6367], ["Hf", 0.8559, 0.6604, 0.8315], ["O", 0.5037, 0.1607, 0.8415], ["Ti", 0.0931, 0.8983, 0.8532], ["O", 0.0365, 0.8233, 0.6806], ["Hf", 0.5688, 0.9542, 0.7018], ["Hf", 0.0422, 0.1146, 0.9186], ["Hf", 0.3202, 0.3245, 0.7724], ["Ti", 0.3615, 0.2257, 0.6513], ["Hf", 0.3467, 0.4352, 0.8799], ["O", 0.7508, 0.8674, 0.6977], ["O", 0.151, 0.5869, 0.6994], ["O", 0.7068, 0.9973, 0.9459], ["O", 0.1186, 0.1128, 0.4834], ["O", 0.6041, 0.8973, 0.6367], ["O", 0.0072, 0.2738, 0.8686], ["O", 0.2351, 0.3151, 0.836], ["O", 0.1272, 0.6178, 0.4739], ["O", 0.4556, 0.4124, 0.4941], ["O", 0.1184, 0.9384, 0.796], ["O", 0.2752, 0.1457, 0.7865], ["Hf", 0.8469, 0.1827, 0.8416], ["O", 0.1546, 0.4072, 0.765], ["O", 0.6389, 0.1287, 0.5928], ["O", 0.2475, 0.5272, 0.9372], ["O", 0.8565, 0.8518, 0.5966], ["O", 0.7412, 0.495, 0.9429], ["O", 0.443, 0.0297, 0.7443], ["O", 0.2162, 0.5186, 0.5714], ["O", 0.3427, 0.2714, 0.9033], ["O", 0.4982, 0.2792, 0.7558], ["O", 0.7467, 0.7677, 0.5142], ["O", 0.1277, 0.3471, 0.6328], ["Ti", 0.2943, 0.972, 0.7633], ["O", 0.9833, 0.2445, 0.5764], ["Hf", 0.5701, 0.0822, 0.9036], ["O", 0.7626, 0.3425, 0.868], ["Hf", 0.6077, 0.6605, 0.5496], ["O", 0.9566, 0.9621, 0.8889], ["O", 0.9254, 0.0067, 0.7194], ["O", 0.9795, 0.5074, 0.8876], ["O", 0.8408, 0.6674, 0.6677], ["O", 0.5287, 0.7725, 0.7095], ["Hf", 0.5084, 0.9879, 0.5892], ["Hf", 0.7734, 0.8971, 0.8899], ["Hf", 0.0494, 0.1762, 0.6356], ["O", 0.3524, 0.9255, 0.8214], ["O", 0.376, 0.8584, 0.973], ["O", 0.2104, 0.8054, 0.8859], ["O", 0.481, 0.0158, 0.522], ["O", 0.3949, 0.0295, 0.9041], ["O", 0.9593, 0.2668, 0.7859], ["O", 0.012, 0.7369, 0.8548], ["Hf", 0.3625, 0.6849, 0.6919], ["O", 0.0328, 0.2303, 0.7015], ["O", 0.0484, 0.7, 0.9585], ["Ti", 0.8533, 0.8889, 0.5386], ["O", 0.3937, 0.3777, 0.9828], ["Hf", 0.6546, 0.2113, 0.6541], ["O", 0.8788, 0.3732, 0.9896], ["Hf", 0.9845, 0.6684, 0.7067], ["Hf", 0.802, 0.1984, 0.5674], ["O", 0.7979, 0.0343, 0.5359], ["O", 0.177, 0.0275, 0.7196], ["O", 0.4771, 0.0935, 0.6523]]}, "definitions": "The barrier for holes is the channel's valence edge less the insulator's, and that for electrons is the insulator's conduction edge less the channel's. By our own rule, the glass's valence edge passes over one filled level for every 20 anions, which in oxides usually puts it 0.2 to 0.7 eV under the highest, and with nitrogen can put it further. Its conduction edge passes over up to as many empty levels that are spread over fewer than ten atoms.", "run_times": ["r²SCAN and HSE06 on the channel's crystal in our DFT code (8 atoms): 40 s on 16 vCPUs (AMD EPYC).", "melt, quench and vibrations of the glass with PET-MAD, 6 runs (99 atoms): 1,401 to 1,451 s each on 4 vCPUs (AMD EPYC).", "r²SCAN relaxation of the glass in our DFT code, 6 runs (99 atoms): 182 to 562 s each on 16 vCPUs (AMD EPYC).", "levels of the glass in our DFT code, once with HSE06 and twice with dielectric-dependent PBE0, 6 runs (99 atoms): 435 to 839 s each on 16 vCPUs (AMD EPYC, Intel Xeon).", "melt and quench of the insulator on the channel with PET-MAD, 10 runs (221 atoms): 618 to 2,094 s each on 16 vCPUs (AMD EPYC, Intel Xeon).", "r²SCAN relaxation of the stack in our DFT code, 10 runs (221 atoms): 302 to 654 s each on 16 vCPUs (Intel Xeon)."]}